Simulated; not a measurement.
{"what": "the Al 2p, N 1s and O 1s XPS lines at a defect", "defect": "Al in place of Ti", "place": "in the electrode's outer plane at interface 1", "stack": "amorphous HfO₂ between TiN(001) electrodes", "series": ["XPS lines: The electrode's outermost Ti site at interface 1, in a stack of amorphous HfO₂ between TiN(001) electrodes, by what takes it"], "model": "The clean cell has 289 atoms and an area of 116 Å², with sides of 10.8 and 10.8 Å. It repeats the electrode and the oxide with no vacuum, so it's a shorted capacitor with two interfaces, whose outer planes of metal are 18.8 Å apart. The electrode is 5 atomic planes of rock-salt TiN(001). It has r²SCAN's lattice. The oxide has its exact formula, with no further oxygen for the electrode. So thin a glass lies partly in layers along the electrodes. The learned potential PET-MAD melted the oxide and cooled it over 19 ps to its bulk's density, with springs that kept the electrode whole and the layers from mixing. r²SCAN took the lowest of 3 such stacks, tried 14 local disturbances on it (none of the last round lowered it by over 0.06 eV), and relaxed its atoms and period. It is one model, and a real interface has many structures. A barrier comes from a straight line through the oxide's inner potentials, extended towards the metal, though in a glass they can bend. ", "method": "XPS binding energies by ΔSCF in VASP 6.6.1, with plane waves to 420 eV and PAW potentials, in the meta-GGA r²SCAN, the meta-GGA LAK and the GGA PBEsol, each self-consistent. A binding energy is the total energy with one core electron taken from one atom, less the ground state's, with the atoms held. The valence electrons relax about the hole. The hole is spherical and has no spin, and the other core electrons are frozen, so there are no multiplets, spin–orbit splittings, satellites or widths. The structures were relaxed beforehand in our DFT code's r²SCAN. The runs have the one k-point (¼, ¼, 0), 0.2 eV of Gaussian smearing and no spin. The electron goes to the Fermi level, so the cell stays neutral. The hole's periodic images are removed by this study's own model of a Gaussian charge between grounded plates, with the oxide's calculated optical permittivity. The metal's electrons screen the hole, partly on its own atom, whose gain is counted in the bands within about 1 eV of the Fermi level. Holes are made only in the metal and within about 5.5 Å of it, since in so small a cell a further one and its images can pull the oxide's conduction band down to the Fermi level. The defect has the lowest form that a search found near its site, from starts that were built by rule or proposed by learned potentials. It's named as it was built, and its bonds show what it became. Only a few of the added and near atoms have a hole. Most near ones were picked for a bond to an added atom or for the largest change of their potential in our DFT code, so they aren't typical. The Fermi level sets its charge. Its own images are removed by that model too, with the static permittivity and a charge that is fitted to the far atoms' levels. The PAW files are Al_GW, Hf_sv_GW, N, O and Ti_sv. Where mixing didn't settle, a run went on by direct minimisation, and any error from FEXCP is that first try's.", "known_errors": "Against measurements, this study's HSE06 values (r²SCAN's at metals) were off on average by 0.32 eV (28.4%) in 55 shifts of atoms at interfaces or defects (with the right sign in 50 of the 51 of 0.3 eV or more), 0.33 eV (12.1%) in 16 shifts between layers (with the right sign in 16 of the 16 of 0.3 eV or more) and 0.42 eV (42% of a typical shift of 1 eV) in 38 lines counted from another element's or from a metal's Fermi level. Our marks are 25% with nine right signs in ten for each of the first two groups, and 0.5 eV for the third. By those, the first misses. Without GeO₂'s values, whose miss led us to change Ge's PAW file, the first group was 0.29 eV (26.6%) off, and the first misses. 49 more measured values have no calculated one. A measured peak's assignment to a bonding is itself often inferred, and some were measured on another shell, as Ga's and Ge's 3d. Of the shifts in the first two groups, O's 12 were 0.50 eV (32.1%) off. As a test of the frozen core, HSE06's shifts between gas molecules were set against all-electron ΔSCF in PySCF: Al 2p was, on average over 2 shifts, 0.15 eV (12%) off; N 1s was, on average over 5 shifts, 0.07 eV (2%) off; O 1s was, on average over 15 shifts, 0.02 eV (1%) off. The oxide's binding energies include this model's interface dipole, and are probably too high: against 18 measurements, such stacks' barriers for electrons in our DFT code's HSE06 were 0.8 eV off on average (25%) with oxidised interfaces and 1.3 eV (42%) with stoichiometric ones, mostly too low. In r²SCAN, in two stacks on Ru, a 4 × 4 mesh of k-points lowered the metal's line by 0.12 to 0.13 eV, which can be most of a metal atom's shift, and six of the oxide's by up to 0.06 eV (6% of a shift of 1 eV). In four stacks, twice the area moved eight of the oxide's lines by −0.07 to +0.12 eV. It raised most those whose hole draws part of an electron into the oxide, as happens where the barrier is low. ", "conventions": "A shift is positive where the binding energy is higher, and counts from a layer's mean line in the clean stack: N 1s from that of the electrode and O 1s from that of the amorphous HfO₂. A mean line is that of the layer's regular inner atoms, with their mean initial state and the mean screening of up to three of them. In the oxide they are those 3 to 5.5 Å from the metal, which screens them more than it would a thick film, and so unevenly that this zero is uncertain by a few tenths of an eV. A shift's initial-state part is that of the core's Kohn–Sham level in the ground state, and its final-state part is the rest, which comes from how the hole is screened. Each binding energy is calculated as a difference from the same line in a gas, and put on an absolute scale by the measured Al 2p at 79.33 eV in Al(C₅H₇O₂)₃ (as given in Schaaf, Lawrence Berkeley Laboratory preprint LBL-4176, 1975, on an old scale that is probably about 0.2 eV low), N 1s at 405.56 eV in NH₃ (as given in Huang, J. Chem. Theory Comput., 20, 7990, 2024) and O 1s at 539.9 eV in H₂O (as given in Huang, J. Chem. Theory Comput., 20, 7990, 2024). A shift uses no measured value. Bader charges are our DFT code's, in r²SCAN, without the hole. Atoms keep their numbers in the clean stack. A depth counts from the plane that divides two layers, which an interface's own atoms can lie on either side of. Added atoms follow the last. A change is an atom's binding energy with the defect, less its own in the clean stack. Places in Å count from the defect's centre, with z across the layers.", "mean_lines_of_the_clean_stack": [{"line": "N 1s", "layer": "electrode", "inner_atoms": 13, "of_which_a_hole_counts_in_the_mean": 1, "shift_eV": "the zero", "N 1s binding energy from the Fermi level, eV": {"r²SCAN": 397.13, "LAK": 397.06, "PBEsol": 397.36}, "standard_deviation_of_their_initial_state_shifts_in_PBEsol_eV": 0.05}, {"line": "O 1s", "layer": "amorphous HfO₂", "inner_atoms": 30, "of_which_a_hole_counts_in_the_mean": 3, "shift_eV": "the zero", "O 1s binding energy from the Fermi level, eV": {"r²SCAN": 531.38, "LAK": 531.43, "PBEsol": 531.34}, "standard_deviation_of_their_initial_state_shifts_in_PBEsol_eV": 0.25, "part of the line that is screening by the other layers, in the continuum model, eV": -0.3}], "the_same_atoms_in_the_clean_stack": [{"atom": "N122", "place": "in the electrode's outer plane at interface 1", "bonds_angstrom": {"Ti129": 2.075, "Ti126": 2.1, "Ti102": 2.108, "Ti116": 2.108, "Ti125": 2.148}, "bader_charge": -1.72, "N 1s shift, eV": {"r²SCAN": -0.43, "LAK": -0.43, "PBEsol": -0.44}, "parts_of_PBEsol's_shift_eV": {"initial_state": -0.34, "final_state": -0.1}, "N 1s binding energy from the Fermi level, eV": {"r²SCAN": 396.69, "LAK": 396.63, "PBEsol": 396.92}}, {"atom": "O184", "place": "2.1 Å into the amorphous HfO₂ from the electrode's outer plane at interface 1", "bonds_angstrom": {"Hf258": 1.994, "Hf266": 2.106, "Ti126": 2.107}, "bond_angles_degrees": [99, 120, 141], "bader_charge": -1.34, "O 1s shift, eV": {"r²SCAN": -0.67, "LAK": -0.67, "PBEsol": -0.64}, "parts_of_PBEsol's_shift_eV": {"initial_state": -0.48, "final_state": -0.16}, "O 1s binding energy from the Fermi level, eV": {"r²SCAN": 530.7, "LAK": 530.76, "PBEsol": 530.7}, "its_gain_of_electrons_with_the_hole_in_r²SCAN": 0.0}], "with_the_defect": [{"place": "0.3 Å outside the electrode's outer plane at interface 1", "new_bonds_angstrom": {"N106–Al290": 1.99, "N114–Al290": 2.15, "N115–Al290": 2.08, "N122–Al290": 2.06, "O184–Al290": 1.86}, "atoms_with_a_hole": [{"atom": "Al290", "which": "added", "place": "0.3 Å outside the electrode's outer plane at interface 1", "bonds_angstrom": {"O184": 1.861, "N106": 1.99, "N122": 2.057, "N115": 2.079, "N114": 2.147}, "bader_charge": 2.55, "Al 2p binding energy from the Fermi level, eV": {"r²SCAN": 74.87, "LAK": 74.93, "PBEsol": 74.75}}, {"atom": "N122", "which": "bonded to the added Al", "place": "in the electrode's outer plane at interface 1", "bonds_angstrom": {"Al290": 2.057, "Ti102": 2.085, "Ti116": 2.125, "Ti125": 2.152, "Ti129": 2.163}, "bader_charge": -1.85, "N 1s shift, eV": {"r²SCAN": -0.66, "LAK": -0.65, "PBEsol": -0.66}, "parts_of_PBEsol's_shift_eV": {"initial_state": -0.62, "final_state": -0.04}, "N 1s binding energy from the Fermi level, eV": {"r²SCAN": 396.47, "LAK": 396.41, "PBEsol": 396.7}, "change_eV": {"r²SCAN": -0.22, "LAK": -0.21, "PBEsol": -0.23}, "parts_of_PBEsol's_change_eV": {"initial_state": -0.28, "final_state": 0.05}}, {"atom": "O184", "which": "bonded to the added Al", "place": "2.1 Å into the amorphous HfO₂ from the electrode's outer plane at interface 1", "bonds_angstrom": {"Al290": 1.861, "Hf258": 2.02, "Hf266": 2.144}, "bond_angles_degrees": [101, 118, 140], "bader_charge": -1.47, "O 1s shift, eV": {"r²SCAN": -0.26, "LAK": -0.26, "PBEsol": -0.25}, "parts_of_PBEsol's_shift_eV": {"initial_state": -0.42, "final_state": 0.17}, "O 1s binding energy from the Fermi level, eV": {"r²SCAN": 531.12, "LAK": 531.17, "PBEsol": 531.09}, "its_gain_of_electrons_with_the_hole_in_r²SCAN": 0.0, "change_eV": {"r²SCAN": 0.41, "LAK": 0.41, "PBEsol": 0.39}, "parts_of_PBEsol's_change_eV": {"initial_state": 0.06, "final_state": 0.33}}], "near_atoms_angstrom": {"Al290": [0.0, 0.0, 0.0], "O184": [0.18, 0.27, 1.83], "N106": [-1.93, -0.4, -0.28], "N122": [0.46, -1.99, -0.26], "N115": [-0.31, 2.03, -0.3], "N114": [2.09, 0.45, -0.18], "N92": [0.09, 0.01, -2.36], "Ti109": [-2.32, 1.63, -0.3], "Ti116": [-1.61, -2.43, -0.19], "Ti125": [2.57, -1.58, -0.32], "Ti119": [1.76, 2.48, -0.43], "Hf266": [2.31, 0.47, 2.01], "Ti86": [-1.95, -0.41, -2.37], "Ti102": [0.48, -2.04, -2.34], "Ti97": [-0.34, 2.05, -2.39], "Ti96": [2.14, 0.39, -2.35], "O257": [-2.43, 1.6, 1.89]}, "PBEsol's initial-state changes of the near atoms' lines, with no hole, eV": {"O184 1s": 0.06, "N106 1s": -0.31, "N122 1s": -0.28, "N115 1s": -0.24, "N114 1s": -0.24, "N92 1s": -0.31, "Ti109 2p": 0.05, "Ti116 2p": 0.03, "Ti125 2p": -0.01, "Ti119 2p": 0.0, "Hf266 4f": 0.07, "Ti86 2p": 0.05, "Ti102 2p": 0.03, "Ti97 2p": 0.02, "Ti96 2p": 0.05, "O257 1s": 0.03}}], "agreement_of_the_functionals_on_the_changes": {"margin": 0.1, "all methods": {"on_each_atom's_sign": {"agree": 2, "disagree": 0}, "on_each_pair's_order": {"agree": 1, "disagree": 0}}, "LAK against r²SCAN": {"on_each_atom's_sign": {"agree": 2, "disagree": 0}, "on_each_pair's_order": {"agree": 1, "disagree": 0}, "mean_difference": 0.005, "mean_absolute_difference_as_percent_of_the_mean_size": 1.6, "mean_absolute_difference_in_changes_between_atoms_as_percent_of_their_mean_size": 1.6}, "PBEsol against r²SCAN": {"on_each_atom's_sign": {"agree": 2, "disagree": 0}, "on_each_pair's_order": {"agree": 1, "disagree": 0}, "mean_difference": -0.015, "mean_absolute_difference_as_percent_of_the_mean_size": 4.8, "mean_absolute_difference_in_changes_between_atoms_as_percent_of_their_mean_size": 1.6}}, "median minutes for one hole on 32 CPUs, with each functional starting from the last one's orbitals": {"PBEsol": 12.7, "r²SCAN": 8.3, "LAK": 10.4}, "run_times": ["single points of the ground state in VASP, in PBEsol, then r²SCAN, then LAK, 2 runs (289 atoms): 1,468 to 2,266 s each on 32 vCPUs (AMD EPYC, Intel Xeon).", "single points with a core hole in VASP, in PBEsol, then r²SCAN, then LAK, 9 runs (289 atoms): 1,462 to 4,070 s each on 32 vCPUs (AMD EPYC, Intel Xeon)."]}